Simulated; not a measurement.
{"formula": "Li3OsO4", "space_group": "P2/c", "property": "effective masses", "method": {"name": "r²SCAN without spin–orbit coupling or phonons, as the bare bands' conductivity masses, averaged over each edge's carriers at 300 K", "program": "The DFT code and BoltzTraP2 26.3.1"}, "notes": ["A carrier's mass is the harmonic mean over directions.", "The distance to the next band is the least at one k-point, among the states within 0.1 eV of the edge.", "Spin–orbit coupling on its heavy atoms can change the masses markedly.", "The moments are held in their order, which a real crystal may have lost at 300 K. Another order, even of nearly the same energy, can halve or double a heavy mass.", "The remaining notes are on the crystal's structure and ground state.", "With spin–orbit coupling a gap in r²SCAN is usually too narrow, so it needn't be nearer the real one than the gap without.", "The magnetic orders were compared without spin–orbit coupling, which is strong on Os, and can change which is lowest.", "r²SCAN can choose the wrong magnetic order, or give one to a crystal that really has none."], "caution": "Some of these results are doubtful; see the notes after them.", "structure": {"cell": {"a": 5.088, "b": 5.909, "c": 5.105, "beta": 109.88}, "sites": [["Li", "2e", 0, 0.0949, 0.25], ["Li", "2e", 0, 0.6392, 0.25], ["Li", "2f", 0.5, 0.8834, 0.25], ["Os", "2f", 0.5, 0.3575, 0.25], ["O", "4g", 0.2575, 0.1376, 0.0186], ["O", "4g", 0.2742, 0.39, 0.4963]], "relaxed_in": "r²SCAN", "starting_structure": "a calculated one from the Open Quantum Materials Database"}, "values": {"electron_mass_mₑ": 11, "electron_masses_by_direction_mₑ": {"at 9° from [10−1]": 8.6, "along b": 11, "at 9° from [101]": 15}, "electron_density_of_states_mass_mₑ": 14, "effective_density_of_conduction_states_at_300_K_per_cm3": 1.3e+21, "distance_to_the_next_conduction_band_of_its_spin_eV": 0.0, "hole_mass_mₑ": 11, "hole_masses_by_direction_mₑ": {"at 14° from the normal to the bc plane": 7.7, "at 14° from c": 10, "along b": 22}, "hole_density_of_states_mass_mₑ": 13, "effective_density_of_valence_states_at_300_K_per_cm3": 1.1e+21, "distance_to_the_next_valence_band_of_its_spin_eV": 0.0}, "ground_state": {"method": "r²SCAN", "program": "dft", "energy_above_hull_meV_per_atom": 9, "magnetic_order": "antiferromagnetic"}, "notes_on_the_results": {"notes": ["The gap of these bands, 1.45 eV, is well under HSE06's, 2.72, so their edges may be other states than the real ones, or have other shapes.", "The magnetic cell is twice as large as the crystal's primitive cell. That folds the bands, so the next band can be the same one, brought from another wavevector.", "The remaining notes are on the crystal's structure and ground state.", "The crystal lies 9 meV per atom above another structure of this formula, one from our own calculations in space group P-1.", "Without a U, the gap in r²SCAN of a compound with moments on an open d shell can be several times too narrow."], "on_the_method": {"known_error": "We have no test on magnets or on bands as narrow as its electrons' and holes', whose masses depend strongly on the functional, and whose real carriers often hop as small polarons."}}, "run_times": {"this_property": ["r²SCAN single point with band energies, 6 runs (32 atoms, 144 k-points, spin-polarised): from 27 s (bands at 64 k-points) to 98 s (bands at 320 k-points) on 16 vCPUs (Intel Xeon), summing to 6.0 min.", "BoltzTraP2, band interpolation and Boltzmann transport (32 atoms, 24 bands, 385 irreducible k-points): 14 s on 4 vCPUs (AMD EPYC).", "Together these used 97 vCPU-minutes."]}}